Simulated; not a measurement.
{"material": "amorphous SiO₂/largely crystalline HfO₂ with an oxide layer of 75% Sr and 25% Al", "family": "dipole layers between amorphous silica and largely crystalline hafnia", "design": {"dopant": "Al", "codopant": "Sr", "share": 75}, "added_cations_1e14_per_cm2": {"Al": 1.81, "Sr": 5.44}, "method": "Learned potentials made this structure. NEP89 quenched the two films, and PET-MAD relaxed them, and then, with every mass set to 25 u, melted the middle of the stack at 5000 K, held it at 3200 K for 4.5 ps, cooled it to 1400 K in 9 ps and then to 100 K, and relaxed it. r²SCAN at 500 eV (PAW, Γ point, dipole correction) then relaxed it for up to 12 steps, towards 0.12 eV/Å. Atoms tagged 0 stayed where the potentials put them, and those tagged 2 moved as one body. The undoped stacks' and crystalline oxides' values were calculated beforehand in the DFT code, with the same PAW files. A threshold shift is the vacuum step of a blank, which is the same stack with a layer of HfO₂, less this stack's.", "check_against_measurements": "This method missed its check: for six elements, differences between mean shifts were 0.32 V off, where 0.25 was allowed and predicting no change gives 0.44. That supports a large change's direction, and not its size. The other quantities are unchecked. Measured with Al alone, in other stacks: +40 mV for each 10¹⁴/cm² (Suarez-Segovia et al., IEEE Electron Device Letters), and +0.12 V for 0.56 nm of its oxide (Zheng et al., IEEE Transactions on Electron Devices, 2022). Measured with Sr alone, in other stacks: the most negative of five caps of unknown dose (Kirsch et al., Applied Physics Letters, 2008), whose shifts were 0.25 to 0.6 V in size (Sivasubramani et al., VLSI Symposium 2007).", "limits": "There is no silicon channel, gate metal or fixed charge, and the layer was put at the interface by hand. The potentials have no explicit long-range electrostatics. PET-MAD's energies favour large dipoles more than r²SCAN's do, so it probably exaggerates differences between layers. The slab's free faces can set its gap. The melt's height is fixed by an assumed volume for each oxide, which the added thickness mostly repeats.", "note": "This is one small glass. Its step scatters from glass to glass by 0.6 to 1.2 V, depending on the layer, so only the mean of many is a prediction. A state's shares are as the DFT code divides it among the atoms, and another division would give other shares.", "zero_of_the_shifts": "The blank only adds HfO₂ to HfO₂, which should shift nothing, yet its vacuum step lies 0.26 ± 0.05 V from that of the stack with no layer, for an unknown cause. So the zero of these shifts is unsure by about that much, and those from the blank were mostly more negative than the measured ones.", "threshold_shift_of_all_cells_V": {"mean": -0.864, "standard_error": 0.083, "cells": 128, "mean_from_the_stack_with_no_layer": -0.599}, "r2SCAN": {"vacuum_step_hafnia_less_silica_eV": -0.801, "slab_gap_eV": 4.239, "highest_filled_state_shares": {"O": 0.93, "Si": 0.0, "Hf": 0.01, "Sr": 0.05, "Al": 0.02}, "lowest_empty_state_shares": {"O": 0.4, "Si": 0.0, "Hf": 0.6, "Sr": 0.0, "Al": 0.0}, "threshold_shift_V": -0.369, "largest_force_left_eV_per_angstrom": 0.074, "dopants": {"Al": {"effective_coordination_number": 3.93, "oxygen_bond_angstrom": 1.767, "share_of_its_oxygens_on_Si": 0.25, "share_of_its_oxygens_on_Hf": 0.5}, "Sr": {"effective_coordination_number": 5.33, "oxygen_bond_angstrom": 2.53, "share_of_its_oxygens_on_Si": 0.44, "share_of_its_oxygens_on_Hf": 0.56}}, "Si_O_Si_bridges": 44, "oxygens_on_one_Si": 8, "O_O_bonds": 0}, "structure_from_the_learned_potentials": {"cell_angstrom": [10.5, 10.5, 29.0], "elements": "O O O O O Si Si O O O O O O O Si O O Si O O O Si Si Si Si O O Si O O O Si O Si O O O O O O O Si O O O Si O Si O O Si Si O O Si O Si O O Si Si O O O Si O Si O O Si O Si Hf Hf Hf Hf Hf O O O O Hf O O Hf O Hf Hf Hf O O O O Hf O Hf O O O O O O O O O O O O O O O Hf Hf O Hf O Hf O O O Hf O Hf O O O O Hf O Hf O Hf Hf Hf O O O O O O O O O Hf O Sr O Sr O Sr O Sr Sr Sr O O O O Al O Al", "tags": "11101111001111100001111010001011000001101101100001000001001011000110000121212121212221212211122211122221221121121221221211112211111121221221221111111111111111111", "positions_angstrom": [[5.439, 7.575, 14.159], [2.328, 8.492, 10.88], [2.108, 4.814, 10.158], [6.349, 4.383, 5.813], [7.059, 8.903, 9.448], [4.388, 3.622, 13.141], [1.687, 3.906, 11.409], [4.548, 4.97, 14.049], [3.03, 7.819, 6.166], [0.044, 4.913, 8.544], [10.447, 0.403, 9.843], [8.197, 2.92, 12.474], [8.137, 9.668, 12.046], [7.467, 4.786, 10.854], [5.676, 6.115, 13.58], [4.617, 9.996, 6.334], [5.6, 1.878, 5.82], [1.66, 4.864, 8.6], [2.139, 3.711, 7.568], [2.897, 3.733, 12.443], [7.744, 7.246, 11.396], [7.064, 3.341, 11.429], [2.487, 9.144, 9.453], [7.954, 4.515, 6.078], [6.679, 6.167, 10.86], [3.749, 8.804, 8.514], [10.024, 2.492, 7.499], [2.183, 3.877, 5.947], [6.672, 2.538, 10.046], [4.959, 3.397, 7.893], [2.83, 0.795, 12.281], [9.83, 3.063, 13.088], [3.728, 3.622, 5.517], [8.817, 10.15, 6.214], [9.662, 0.844, 5.482], [1.021, 2.878, 5.352], [1.15, 9.013, 8.512], [5.622, 3.431, 12.166], [6.262, 6.475, 9.323], [2.187, 6.271, 8.005], [0.273, 4.103, 12.116], [2.917, 1.313, 10.769], [5.723, 0.973, 8.292], [9.535, 8.562, 10.091], [2.659, 0.261, 9.621], [6.803, 7.678, 8.364], [1.872, 5.429, 5.538], [10.202, 9.527, 8.996], [5.679, 7.827, 7.196], [7.082, 5.442, 13.905], [5.149, 3.364, 6.265], [10.038, 2.383, 5.871], [9.385, 9.998, 7.715], [8.171, 4.303, 7.693], [5.798, 0.552, 6.71], [4.114, 2.234, 10.171], [9.48, 3.697, 8.441], [8.848, 3.365, 5.331], [10.063, 1.574, 12.075], [4.233, 8.568, 7.0], [8.023, 8.726, 10.791], [9.438, 2.941, 9.873], [7.244, 10.468, 6.33], [8.555, 5.945, 5.561], [9.135, 7.288, 6.28], [1.511, 2.388, 10.596], [5.363, 2.323, 9.105], [8.223, 7.359, 7.639], [0.26, 7.228, 6.458], [1.817, 6.752, 6.494], [8.934, 8.699, 5.479], [10.355, 1.806, 10.55], [0.984, 1.401, 23.232], [4.986, 4.786, 19.471], [3.578, 3.151, 22.148], [10.491, 8.4, 19.547], [8.827, 6.651, 22.124], [3.748, 3.152, 20.016], [2.462, 4.9, 21.852], [6.796, 5.228, 18.78], [7.707, 4.902, 21.84], [2.327, 3.133, 18.048], [4.949, 3.155, 23.621], [7.391, 10.146, 23.658], [6.243, 1.4, 23.244], [9.073, 10.152, 19.992], [3.579, 6.653, 22.145], [7.913, 3.402, 18.334], [8.825, 10.151, 22.123], [2.136, 3.149, 23.669], [9.117, 6.679, 19.978], [1.172, 6.816, 19.471], [6.655, 8.061, 18.436], [6.244, 4.901, 23.241], [10.193, 3.151, 23.599], [0.988, 4.899, 23.234], [1.098, 10.105, 19.449], [8.754, 1.456, 18.11], [9.372, 3.948, 14.395], [4.988, 1.407, 21.662], [4.989, 8.401, 21.661], [7.392, 6.651, 23.655], [2.134, 6.652, 23.661], [3.724, 10.169, 20.054], [7.708, 8.4, 21.837], [10.236, 1.404, 21.643], [6.182, 10.386, 19.329], [1.04, 3.105, 19.727], [10.236, 8.405, 21.644], [6.069, 2.802, 18.851], [3.746, 1.381, 17.897], [6.245, 8.399, 23.239], [8.116, 6.653, 18.065], [7.392, 3.152, 23.657], [0.988, 8.402, 23.232], [7.447, 10.297, 16.343], [3.577, 10.154, 22.144], [4.948, 10.154, 23.616], [5.43, 6.219, 11.914], [2.133, 10.152, 23.665], [2.354, 10.243, 17.816], [2.242, 0.126, 15.618], [4.846, 1.361, 19.577], [4.007, 4.549, 17.789], [10.194, 6.652, 23.599], [4.948, 6.653, 23.621], [4.214, 6.648, 19.84], [2.344, 1.769, 14.523], [9.195, 8.433, 17.981], [4.967, 8.558, 19.445], [8.204, 6.403, 16.097], [0.166, 5.008, 19.504], [8.825, 3.152, 22.124], [10.349, 1.406, 19.484], [2.46, 1.404, 21.849], [10.236, 4.9, 21.646], [9.014, 3.135, 20.037], [2.463, 8.405, 21.851], [4.986, 4.906, 21.661], [3.81, 8.788, 17.882], [10.192, 10.157, 23.598], [7.707, 1.401, 21.846], [9.991, 9.772, 14.78], [7.793, 9.95, 18.201], [2.577, 2.974, 16.008], [5.125, 2.993, 16.269], [0.51, 2.244, 14.063], [7.786, 8.562, 14.658], [7.523, 3.562, 16.322], [9.281, 1.415, 15.717], [1.245, 8.726, 17.028], [0.209, 9.533, 12.381], [2.636, 6.68, 17.375], [3.673, 8.675, 12.837], [1.728, 8.382, 13.991], [1.017, 1.476, 17.755], [9.267, 4.897, 18.064], [1.318, 4.787, 17.842], [1.046, 9.216, 15.33], [4.298, 2.324, 14.081], [8.126, 4.86, 15.194]]}, "structure_after_r2SCAN": {"cell_angstrom": [10.5, 10.5, 29.0], "elements": "O O O O O Si Si O O O O O O O Si O O Si O O O Si Si Si Si O O Si O O O Si O Si O O O O O O O Si O O O Si O Si O O Si Si O O Si O Si O O Si Si O O O Si O Si O O Si O Si Hf Hf Hf Hf Hf O O O O Hf O O Hf O Hf Hf Hf O O O O Hf O Hf O O O O O O O O O O O O O O O Hf Hf O Hf O Hf O O O Hf O Hf O O O O Hf O Hf O Hf Hf Hf O O O O O O O O O Hf O Sr O Sr O Sr O Sr Sr Sr O O O O Al O Al", "tags": "11101111001111100001111010001011000001101101100001000001001011000110000121212121212221212211122211122221221121121221221211112211111121221221221111111111111111111", "positions_angstrom": [[5.3, 7.67, 14.057], [2.317, 8.582, 10.911], [2.157, 4.838, 10.136], [6.349, 4.383, 5.813], [7.033, 8.924, 9.421], [4.341, 3.661, 13.093], [1.66, 3.933, 11.353], [4.475, 5.041, 13.962], [3.03, 7.819, 6.166], [0.044, 4.913, 8.544], [10.442, 0.399, 9.856], [8.15, 2.95, 12.48], [8.097, 9.725, 11.997], [7.446, 4.815, 10.845], [5.562, 6.22, 13.464], [4.617, 9.996, 6.334], [5.6, 1.878, 5.82], [1.66, 4.864, 8.6], [2.139, 3.711, 7.568], [2.828, 3.727, 12.426], [7.676, 7.291, 11.375], [7.028, 3.377, 11.419], [2.488, 9.171, 9.455], [7.954, 4.515, 6.078], [6.637, 6.188, 10.835], [3.749, 8.804, 8.514], [10.024, 2.492, 7.499], [2.183, 3.877, 5.947], [6.656, 2.547, 10.046], [4.959, 3.397, 7.893], [2.738, 0.85, 12.233], [9.786, 3.235, 13.012], [3.728, 3.622, 5.517], [8.817, 10.15, 6.214], [9.662, 0.844, 5.482], [1.021, 2.878, 5.352], [1.15, 9.013, 8.512], [5.574, 3.473, 12.124], [6.257, 6.466, 9.288], [2.187, 6.271, 8.005], [0.226, 4.199, 11.977], [2.876, 1.342, 10.718], [5.723, 0.973, 8.292], [9.512, 8.567, 10.081], [2.657, 0.296, 9.557], [6.803, 7.678, 8.364], [1.872, 5.429, 5.538], [10.202, 9.527, 8.996], [5.679, 7.827, 7.196], [6.987, 5.586, 13.746], [5.149, 3.364, 6.265], [10.038, 2.383, 5.871], [9.385, 9.998, 7.715], [8.171, 4.303, 7.693], [5.798, 0.552, 6.71], [4.095, 2.252, 10.155], [9.48, 3.697, 8.441], [8.848, 3.365, 5.331], [10.046, 1.652, 12.055], [4.233, 8.568, 7.0], [7.998, 8.752, 10.762], [9.397, 2.937, 9.857], [7.244, 10.468, 6.33], [8.555, 5.945, 5.561], [9.135, 7.288, 6.28], [1.481, 2.423, 10.527], [5.354, 2.326, 9.102], [8.223, 7.359, 7.639], [0.26, 7.228, 6.458], [1.817, 6.752, 6.494], [8.934, 8.699, 5.479], [10.334, 1.819, 10.53], [0.852, 1.782, 23.009], [4.854, 5.17, 19.257], [3.446, 3.532, 21.924], [10.386, 8.783, 19.255], [8.694, 7.032, 21.901], [3.618, 3.528, 19.793], [2.33, 5.28, 21.629], [6.661, 5.585, 18.547], [7.575, 5.282, 21.616], [2.203, 3.514, 17.889], [4.817, 3.536, 23.398], [7.259, 10.526, 23.434], [6.111, 1.78, 23.02], [8.927, 10.509, 19.759], [3.447, 7.033, 21.922], [7.802, 3.761, 18.132], [8.692, 10.531, 21.9], [2.003, 3.529, 23.445], [8.989, 7.066, 19.734], [1.046, 7.176, 19.282], [6.507, 8.412, 18.214], [6.112, 5.281, 23.018], [10.061, 3.531, 23.376], [0.856, 5.279, 23.011], [0.961, 10.517, 19.402], [8.628, 1.807, 17.901], [9.342, 4.255, 14.223], [4.856, 1.788, 21.439], [4.857, 8.782, 21.437], [7.26, 7.032, 23.432], [2.002, 7.032, 23.438], [3.559, 10.552, 19.784], [7.576, 8.781, 21.613], [10.103, 1.785, 21.419], [6.043, 10.733, 19.154], [0.908, 3.494, 19.543], [10.104, 8.786, 21.421], [5.948, 3.175, 18.632], [3.648, 1.757, 17.712], [6.113, 8.779, 23.016], [7.977, 7.005, 17.856], [7.26, 3.533, 23.434], [0.855, 8.783, 23.009], [7.245, 10.636, 16.157], [3.445, 10.535, 21.921], [4.816, 10.535, 23.393], [5.334, 6.26, 11.807], [2.001, 10.532, 23.442], [2.285, 10.622, 17.833], [2.109, 0.364, 15.59], [4.755, 1.745, 19.375], [3.876, 4.935, 17.583], [10.062, 7.033, 23.375], [4.816, 7.033, 23.397], [4.087, 7.019, 19.629], [2.244, 1.985, 14.489], [9.016, 8.793, 17.723], [4.834, 8.91, 19.215], [8.092, 6.704, 15.882], [0.04, 5.394, 19.298], [8.693, 3.532, 21.901], [10.216, 1.776, 19.292], [2.328, 1.784, 21.626], [10.104, 5.28, 21.423], [8.88, 3.502, 19.826], [2.331, 8.785, 21.628], [4.854, 5.286, 21.438], [3.698, 9.122, 17.645], [10.06, 10.537, 23.375], [7.575, 1.781, 21.623], [9.867, 10.006, 14.734], [7.643, 10.298, 18.015], [2.483, 3.3, 15.842], [5.028, 3.337, 16.139], [0.406, 2.443, 14.026], [7.634, 8.826, 14.554], [7.446, 3.841, 16.121], [9.031, 1.703, 15.514], [1.026, 9.106, 17.163], [0.131, 9.629, 12.428], [2.487, 7.032, 17.058], [3.515, 8.883, 12.968], [1.624, 8.475, 14.236], [0.939, 1.818, 17.623], [9.142, 5.257, 17.852], [1.194, 5.152, 17.633], [0.878, 9.491, 15.418], [4.253, 2.379, 14.051], [8.076, 5.133, 15.028]]}, "run_times": ["melt and quench of 2 cells with the learned potential PET-MAD, 64 runs (161 atoms): 2,512 to 5,317 s each on 4 vCPUs (AMD EPYC, Intel Xeon).", "r²SCAN relaxation, 128 runs (161 atoms): 124 to 1,238 s each on 16 vCPUs (AMD EPYC, Intel Xeon).", "HSE06 single point, 4 runs (161 atoms): 548 to 778 s each on 16 vCPUs (AMD EPYC, Intel Xeon)."]}